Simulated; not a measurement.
{"formula": "CsNa3Li12Ge4O16", "space_group": "I4/m", "property": "band gap under pressure", "method": {"name": "r²SCAN, from cells of slightly less and more volume with the shape and atoms relaxed, at 0 K", "program": "dft", "known_error": "In our tests of r²SCAN on nine mostly stiff crystals without moments, the gap's dE/d ln V was on average 1.0 eV from the measured one and its dE/dP 7 meV per GPa, though a soft crystal's error per GPa can be many times that."}, "notes": ["The remaining notes are on the crystal's structure and ground state.", "The gap in r²SCAN is typically 20 to 30% too narrow, by our tests."], "structure": {"cell": {"a": 11.141, "c": 6.472}, "sites": [["Cs", "2a", 0, 0, 0], ["Na", "2b", 0, 0, 0.5], ["Na", "4d", 0, 0.5, 0.25], ["Li", "8h", 0.0787, 0.284, 0], ["Li", "16i", 0.1013, 0.7662, 0.2547], ["Ge", "8h", 0.2184, 0.5812, 0], ["O", "8h", 0.096, 0.6798, 0], ["O", "8h", 0.1617, 0.4321, 0], ["O", "16i", 0.0894, 0.1938, 0.2748]], "relaxed_in": "r²SCAN", "starting_structure": "a calculated one from the Materials Project"}, "values": {"gap_slope_with_pressure_meV_per_GPa": 61.8, "gap_slope_with_log_volume_eV": -4.41, "least_direct_gap_slope_with_log_volume_eV": -4.35, "hydrostatic_bulk_modulus_GPa": 71.4}, "ground_state": {"method": "r²SCAN", "program": "dft", "energy_above_hull_meV_per_atom": 1, "band_gap_eV": 4.72, "magnetic_order": "none"}, "notes_on_the_results": {"notes": ["With 2% less and more volume (steps of 0.02 in ln V), and the shape and atoms relaxed, the pressure changes by +1.49 and −1.36 GPa, which is a bulk modulus of 71.4 GPa. Each 1% of volume changes a by 0.36% and c by 0.28%.", "The r²SCAN gap changes by +89 meV when squeezed and by −88 meV when stretched, so dE/d ln V is −4.41 eV and dE/dP is 61.8 meV per GPa.", "The least direct gap changes by +87 meV when squeezed and by −87 meV when stretched, so its dE/d ln V is −4.35 eV and its dE/dP is 61.0 meV per GPa."]}, "run_times": {"this_property": ["r²SCAN relaxation in a fixed cell, 5 runs (36 atoms, 96 k-points): from 10 s (1 step) to 24 s (4 steps) on 16 vCPUs (AMD EPYC), summing to 82 s.", "r²SCAN single point with band energies, 3 runs (36 atoms, 24 k-points, bands at 36 k-points): 11 to 12 s each on 16 vCPUs (AMD EPYC), summing to 35 s.", "Together these used 31 vCPU-minutes."]}}